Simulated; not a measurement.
{"formula": "Y2Se3", "space_group": "Fddd", "property": "point defect", "of": {"defect": "interstitial Se"}, "method": {"name": "HSE06 supercell at one k-point, with the atoms held where r²SCAN+rVV10 left them after a search in PBEsol, and corrected for its size", "program": "VASP 6.6.1, with our DFT code for the band gap and the permittivities, and pydefect 0.10.1 for the correction"}, "notes": ["Charges from 0 to −2 were calculated, in a supercell of 60 atoms whose images lie 11.5 Å apart. There, at one mean-value k-point, away from Γ, VASP relaxed eleven defect structures with PBEsol, and then, with r²SCAN+rVV10, the best at each charge that the defect held. A relaxation stops, often at its first step in the second functional, once it is predicted to gain under 4 meV more in the first or 8 meV in the second, and that gain is counted. One that runs out of steps may have up to 50 meV left. The size correction (after Kumagai and Oba) uses a static permittivity of 14.3 to 15.1 by axis.", "VASP then ran HSE06 on one of the defect's structures and on the perfect cell, with the atoms held. Those are the states that were stable in r²SCAN or might become so, and the hybrid hasn't tested any other charge. The valence-band top is the perfect cell's highest level, moved by r²SCAN's step from its k-point to the true top, and the gap of 2.1 eV is HSE06's by our DFT code.", "Only its likeliest places were calculated, so a lower one may have been missed. Only the nearest neighbours are listed, so longer bonds may be left out.", "The remaining notes are on the crystal's structure and ground state.", "The gap in r²SCAN+rVV10 is typically 20 to 30% too narrow, by our tests."], "structure": {"origin_choice": 2, "cell": {"a": 8.176, "b": 11.46, "c": 24.404}, "sites": [["Y", "16g", 0.125, 0.125, 0.0409], ["Y", "16g", 0.125, 0.125, 0.3779], ["Se", "16e", 0.368, 0.125, 0.125], ["Se", "32h", 0.1178, 0.3729, 0.2063]], "relaxed_in": "r²SCAN+rVV10", "starting_structure": "a calculated one from the Materials Project"}, "values": {"host_band_gap_eV": 2.07, "stable_charges": [0], "further_charges_may_be_stable": true, "transition_levels": []}, "ground_state": {"method": "r²SCAN+rVV10", "program": "our DFT code", "energy_above_hull_meV_per_atom": 0, "magnetic_order": "none"}, "notes_on_the_results": {"notes": ["The defect is neutral at every Fermi level, with no level found in the gap. No positive state was found to be stable in the gap. No negative state was found to be stable in the gap.", "Counting from the valence-band top, the study from r²SCAN+rVV10's energies, in the same gap, has no level in the gap.", "At a charge of 0, it has 1 Se at 2.41 Å and 1 Y at 2.81 Å, and one Se atom has moved 1.3 Å away from it.", "No run was made at a positive charge, since the search stops where PBEsol shows no level of the defect's own for more holes, so such a state isn't ruled out."], "on_the_method": {"known_error": "This sort of defect wasn't checked systematically, but donors' levels deeper than 0.1 eV were 0.3 eV from measured ones on average, and anion vacancies' 0.5 eV."}}, "run_times": {"this_property": ["Our DFT code, r²SCAN single point (20 atoms, 25 k-points): 19 s on 4 vCPUs (AMD EPYC).", "Our DFT code, r²SCAN single point (20 atoms, 96 k-points): 13 s on 16 vCPUs (AMD EPYC).", "Our DFT code, r²SCAN single point with band energies (20 atoms, 25 k-points, bands at 33 k-points): 14 s on 16 vCPUs (AMD EPYC).", "Our DFT code, r²SCAN single point with band energies (20 atoms, 25 k-points, bands at 8 k-points): 22 s on 4 vCPUs (AMD EPYC).", "Our DFT code, HSE06 single point with band energies (20 atoms, 25 k-points, bands at 1 k-point): 2.8 min on 32 vCPUs (AMD EPYC).", "Our DFT code, r²SCAN single point with band energies (20 atoms, 32 k-points, bands at 4 k-points): 20 s on 4 vCPUs (AMD EPYC).", "Our DFT code, r²SCAN DFPT Γ-point phonons, permittivity and Born charges with their ground state (20 atoms, 32 k-points, further k-points of its own for the field's response): 2.4 min on 16 vCPUs (AMD EPYC).", "pydefect, finite-size charge corrections, 6 runs: 2 to 3 s each on 4 vCPUs (AMD EPYC), summing to 16 s.", "Its runs, timed or not, include those on the perfect crystal, and the semilocal search for the defect's structures."]}}